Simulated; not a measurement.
{"formula": "MgAl2", "space_group": "Fd-3m", "property": "Bader charges", "method": {"name": "r²SCAN, with Bader's analysis of the density", "program": "our DFT code", "known_error": "In our tests on over 100 crystals, our DFT code's and VASP's mean charges of an element differed by 0.01 e in the median, and by about 0.3 e at most, in perchlorates, where our DFT code's match a calculation with all the electrons."}, "notes": ["A Bader charge is not an oxidation state: in a salt it's usually smaller, and in an alloy it also counts how the atoms share the space.", "Our own script averages the atoms' charges, and gives any maximum of the density on a bond between two like atoms of a non-metal or metalloid to those atoms.", "Electrons between the atoms, as in an electride, count as an atom's unless the density has a maximum there."], "structure": {"origin_choice": 2, "cell": {"a": 7.612}, "sites": [["Mg", "8a", 0.125, 0.125, 0.125], ["Al", "16d", 0.5, 0.5, 0.5]], "relaxed_in": "r²SCAN", "starting_structure": "a calculated one from the Alexandria database"}, "values": {"mean_charges_e": {"Mg": 1.53, "Al": -0.77}, "mean_basin_volumes_Å3": {"Mg": 7.1, "Al": 24.0}}, "ground_state": {"method": "r²SCAN", "program": "our DFT code", "energy_above_hull_meV_per_atom": 1, "magnetic_order": "none"}, "run_times": {"this_property": ["Our DFT code, r²SCAN single point with Bader charges (6 atoms, 9×9×9 k-mesh): 5 s on 4 vCPUs (AMD EPYC)."]}}